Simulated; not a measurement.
{"formula": "NaLiCO3", "space_group": "P1", "property": "band gap", "method": {"name": "HSE06, without phonons or spin–orbit coupling, but for the values that name the coupling", "program": "dft"}, "notes": ["Coordinates of k are in the reciprocal axes of the conventional cell."], "structure": {"cell": {"a": 3.28, "b": 14.233, "c": 14.248, "alpha": 60.1, "beta": 87.51, "gamma": 87.7}, "sites": [["Na", "1a", 0, 0, 0], ["Na", "1a", -0.0028, 0.0246, 0.6874], ["Na", "1a", 0.0163, 0.7044, 0.3612], ["Na", "1a", 0.0515, 0.6381, 0.0662], ["Na", "1a", 0.072, 0.6745, 0.6754], ["Na", "1a", 0.0747, 0.3142, 0.7146], ["Na", "1a", 0.1143, 0.3248, 0.3518], ["Na", "1a", 0.9572, 0.9942, 0.3861], ["Na", "1a", 0.9935, 0.3556, 0.0355], ["Li", "1a", 0.473, 0.1959, 0.2411], ["Li", "1a", 0.4904, 0.9235, 0.2281], ["Li", "1a", 0.5091, 0.2238, 0.9325], ["Li", "1a", 0.5074, 0.8663, 0.9154], ["Li", "1a", 0.5328, 0.8796, 0.6308], ["Li", "1a", 0.5483, 0.549, 0.584], ["Li", "1a", 0.548, 0.5714, 0.9091], ["Li", "1a", 0.5634, 0.553, 0.2842], ["Li", "1a", 0.6031, 0.268, 0.555], ["C", "1a", 0.0331, 0.7655, 0.8228], ["C", "1a", 0.068, 0.4608, 0.4772], ["C", "1a", 0.5176, 0.7951, 0.4723], ["C", "1a", 0.5227, 0.7809, 0.1427], ["C", "1a", 0.5287, 0.1102, 0.7995], ["C", "1a", 0.5251, 0.1155, 0.4754], ["C", "1a", 0.5451, 0.4476, 0.8085], ["C", "1a", 0.5481, 0.4386, 0.1551], ["C", "1a", 0.9897, 0.1171, 0.1272], ["O", "1a", 0.0251, 0.7958, 0.8943], ["O", "1a", 0.0236, 0.8368, 0.7212], ["O", "1a", 0.0508, 0.6639, 0.8519], ["O", "1a", 0.0469, 0.5316, 0.3757], ["O", "1a", 0.0592, 0.4911, 0.5489], ["O", "1a", 0.0979, 0.3589, 0.5078], ["O", "1a", 0.4277, 0.1097, 0.392], ["O", "1a", 0.4383, 0.3474, 0.1663], ["O", "1a", 0.4728, 0.8807, 0.3792], ["O", "1a", 0.4683, 0.0174, 0.8081], ["O", "1a", 0.4773, 0.7007, 0.4833], ["O", "1a", 0.4912, 0.1218, 0.8832], ["O", "1a", 0.5123, 0.44, 0.9024], ["O", "1a", 0.5107, 0.8671, 0.0491], ["O", "1a", 0.528, 0.6869, 0.1503], ["O", "1a", 0.5291, 0.7887, 0.2289], ["O", "1a", 0.5236, 0.03, 0.5692], ["O", "1a", 0.5425, 0.3616, 0.8002], ["O", "1a", 0.58, 0.5413, 0.7227], ["O", "1a", 0.5887, 0.5213, 0.0599], ["O", "1a", 0.6042, 0.8043, 0.5547], ["O", "1a", 0.616, 0.4464, 0.2392], ["O", "1a", 0.6278, 0.1916, 0.7066], ["O", "1a", 0.6234, 0.2067, 0.465], ["O", "1a", 0.9899, 0.1479, 0.1985], ["O", "1a", 0.9859, 0.0153, 0.1578], ["O", "1a", 0.9933, 0.189, 0.0257]], "relaxed_in": "r²SCAN", "starting_structure": "a measured one from the Crystallography Open Database"}, "values": {"band_gap_eV": 6.65, "gap_type": "direct", "valence_top_at": "Γ", "conduction_bottom_at": "Γ", "least_direct_gap_eV": 6.65, "band_gap_with_spin_orbit_eV": 6.65}, "ground_state": {"method": "r²SCAN", "program": "dft", "energy_above_hull_meV_per_atom": 0, "band_gap_eV": 5.38, "magnetic_order": "none"}, "notes_on_the_results": {"notes": ["The valence bands are as high at the zone-boundary point k = (0.5, 0, 0), to within 0.01 eV.", "Spin–orbit coupling doesn't change the gap in r²SCAN on this structure, and so is taken not to change HSE06's."], "on_the_method": {"known_error": "In our tests on 19 crystals other than halides to which it gave over 6 eV, HSE06 missed the measured gap, mostly an edge of absorption, by 0.65 eV on average, and was usually too narrow."}}, "run_times": {"this_property": ["HSE06 single point with band energies (54 atoms, 16 k-points, bands at 5 k-points): 60 s on 32 vCPUs (AMD EPYC).", "r²SCAN+SOC single point with band energies (54 atoms, 24 k-points, with a search for the band edges over many further k-points): 5.5 min on 16 vCPUs (AMD EPYC).", "Together these used 2.0 vCPU-hours.", "Of these, the runs added for a study of the band edges with spin–orbit coupling (methods run: r²SCAN+SOC) used 88 vCPU-minutes.", "A calculation may also rest on runs that weren't added for it."]}}